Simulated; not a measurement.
{"formula": "Sr2Ir4Sn3Ge", "space_group": "P-4m2", "property": "Mössbauer parameters", "of": {"nucleus": "193Ir"}, "method": {"name": "r²SCAN", "program": "dft", "known_error": "These runs use's own PAW data, which differ from the ground state's."}, "notes": ["Spin–orbit coupling is left out, which can move the gradients at and beside Ir and Sn. In our tests it moved some heavy elements' by next to nothing, and Bi's in Bi₂Se₃ by over half."], "structure": {"cell": {"a": 4.462, "c": 10.794}, "sites": [["Sr", "2g", 0, 0.5, 0.2502], ["Ir", "1a", 0, 0, 0], ["Ir", "1b", 0.5, 0.5, 0], ["Ir", "2g", 0, 0.5, 0.6223], ["Sn", "1c", 0.5, 0.5, 0.5], ["Sn", "2g", 0, 0.5, 0.8692], ["Ge", "1d", 0, 0, 0.5]], "relaxed_in": "r²SCAN", "starting_structure": "a calculated one from the Alexandria database"}, "values": {"sites": {"Ir1": {"isomer_shift_mm_per_s": -0.76, "quadrupole_splitting_mm_per_s": 1.28, "Vzz_1e21_V_per_m2": 8.33, "asymmetry": 0, "Vzz_axis": "along c"}, "Ir2": {"isomer_shift_mm_per_s": -0.78, "quadrupole_splitting_mm_per_s": 1.23, "Vzz_1e21_V_per_m2": 7.96, "asymmetry": 0, "Vzz_axis": "along c"}, "Ir3": {"isomer_shift_mm_per_s": 0.52, "quadrupole_splitting_mm_per_s": -1.55, "Vzz_1e21_V_per_m2": -9.95, "asymmetry": 0.24, "Vzz_axis": "along c (towards a neighbouring Sn)"}}, "mean_isomer_shift_mm_per_s": -0.13}, "ground_state": {"method": "r²SCAN", "program": "dft", "energy_above_hull_meV_per_atom": 54, "magnetic_order": "none"}, "notes_on_the_results": {"notes": ["The parameters are for atoms at rest. Velocities are for the γ ray of 73 keV. The splitting has the sign of eQVzz, for the ground level's tabulated quadrupole moment Q of +751 mb (Stone, IAEA, INDC(NDS)-0833, 2021). A site's number counts its element's sites in the structure's order.", "By Löwdin's projections in the DFT code, Ir1's d orbitals hold 8.20 electrons, and dxy + dx²−y² − (dxz + dyz)/2 − dz² is −0.21, with z along the axis of Vzz; Ir2's d orbitals hold 8.20 electrons, and dxy + dx²−y² − (dxz + dyz)/2 − dz² is −0.21, with z along the axis of Vzz; Ir3's d orbitals hold 8.24 electrons, and dxy + dx²−y² − (dxz + dyz)/2 − dz² is −0.02, with z along the axis of Vzz. These counts move charge from anions to cations, so they compare only between sites with like neighbours, and to about 0.03 electron. A positive imbalance makes Vzz more positive, but uneven p orbitals, which aren't counted, often outweigh it.", "The isomer shift is against Ir metal, from the density at the nucleus by a straight line that is fitted to the measured shifts of 7 sites. So few sites make the known error itself unsure, and five of them are complex ions, which we calculated in salts of our own choice."]}, "run_times": {"this_property": ["r²SCAN single point with electric field gradients (10 atoms, 1,960 k-points): 1.8 min on 4 vCPUs (Intel Xeon).", "r²SCAN single point with electric field gradients on a coarser k-mesh as a check (10 atoms, 800 k-points): 2.0 min on 4 vCPUs (Intel Xeon).", "r²SCAN single point (10 atoms, 384 k-points): 33 s on 4 vCPUs (AMD EPYC).", "Together these used 17 vCPU-minutes."]}}